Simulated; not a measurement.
{"formula": "ZrRhP", "space_group": "Pnma", "property": "Seebeck coefficient against doping and temperature", "of": {"carriers": "holes"}, "method": {"name": "Boltzmann equation at a constant relaxation time, on HSE06's bands with spin–orbit coupling, as our own script fitted them to its levels and r²SCAN's", "program": "The DFT code and BoltzTraP2 26.3.1", "known_error": "In our tests on five undoped semimetals at 300 K, it had the wrong sign in two, and missed the measured coefficients by 8 to 79 μV/K, while it gave another, Fe₂VAl, a false gap of about 1 eV. In later tests with the DFT code on ScAs and WSi₂, whose bands overlap by over 1 eV, it had the right signs, and missed their small coefficients by up to 7 μV/K. Our only test on a doped crystal whose bands overlap by over 0.1 eV in r²SCAN was Cu₃SbSe₄, which is really a semiconductor, and there it missed measured coefficients by up to 370 μV/K."}, "notes": ["BoltzTraP2 interpolated the bands from 690 k-points that symmetry leaves distinct, and misses further points near the edges by about 5 meV.", "Each mass is that of one parabolic band with as many holes and the same conductivity or Seebeck coefficient. Those are of the holes alone, and count the undoped crystal's own among them.", "The values without an axis are for grains of all orientations side by side.", "While one sign of carrier conducts, the coefficient depends on how the relaxation time changes with energy, and not on its length. The second set of values has scattering in proportion to the density of states, which in doped crystals missed measurements by more, nearly always falling short, and sometimes had the wrong sign. Among undoped semimetals it had the measured sign in CoSi, NbP, NbAs, TaAs and ScAs, but on r²SCAN's bands not in Fe₂VAl.", "Doping only moves the Fermi level in the static crystal's bands, which is crude at 10²¹ per cm³. Phonon drag and polarons are left out, and whether the crystal can be so doped or so heated isn't calculated."], "caution": "Some of these results are doubtful; see the notes after them.", "values": {"net_doping_per_cm3": [1e+18, 1e+19, 1e+20, 1e+21], "seebeck_coefficient_microvolt_per_K": {"300 K": [18, 23, 54, 54], "600 K": [0, 3, 32, 81], "900 K": [-16, -14, 2, 78]}, "seebeck_coefficient_with_scattering_by_density_of_states_microvolt_per_K": {"300 K": [-40, -42, -60, -27], "600 K": [-42, -43, -52, -68], "900 K": [-44, -44, -49, -74]}, "seebeck_coefficient_by_axis_microvolt_per_K": {"a": {"300 K": [24, 28, 51, 56], "600 K": [14, 17, 43, 84], "900 K": [3, 5, 21, 85]}, "b": {"300 K": [26, 31, 64, 54], "600 K": [2, 5, 39, 92], "900 K": [-19, -17, 3, 95]}, "c": {"300 K": [5, 10, 48, 53], "600 K": [-15, -12, 14, 64], "900 K": [-30, -29, -17, 50]}}, "conductivity_over_relaxation_time_1e18_per_ohm_m_s": {"300 K": [15, 15, 18, 48], "600 K": [22, 22, 22, 41], "900 K": [29, 29, 29, 39]}, "conductivity_over_relaxation_time_by_axis_1e18_per_ohm_m_s": {"a": {"300 K": [16, 16, 19, 46], "600 K": [20, 20, 21, 41], "900 K": [27, 27, 27, 39]}, "b": {"300 K": [15, 15, 18, 50], "600 K": [21, 21, 22, 44], "900 K": [31, 31, 31, 43]}, "c": {"300 K": [16, 16, 17, 48], "600 K": [23, 23, 23, 38], "900 K": [31, 30, 30, 35]}}, "undoped_seebeck_coefficient_microvolt_per_K": {"300 K": 18, "600 K": 0, "900 K": -16}, "undoped_seebeck_coefficient_with_scattering_by_density_of_states_microvolt_per_K": {"300 K": -39, "600 K": -42, "900 K": -44}, "undoped_seebeck_coefficient_by_axis_microvolt_per_K": {"a": {"300 K": 24, "600 K": 14, "900 K": 3}, "b": {"300 K": 26, "600 K": 1, "900 K": -19}, "c": {"300 K": 4, "600 K": -15, "900 K": -31}}, "undoped_conductivity_over_relaxation_time_1e18_per_ohm_m_s": {"300 K": 15, "600 K": 22, "900 K": 30}, "undoped_conductivity_over_relaxation_time_by_axis_1e18_per_ohm_m_s": {"a": {"300 K": 16, "600 K": 20, "900 K": 27}, "b": {"300 K": 15, "600 K": 21, "900 K": 31}, "c": {"300 K": 16, "600 K": 23, "900 K": 31}}, "undoped_carriers_of_each_sign_per_cm3": {"300 K": 5.2e+19, "600 K": 1.2e+20, "900 K": 2.2e+20}, "fermi_level_below_the_valence_band_top_eV": {"300 K": [0.08, 0.09, 0.12, 0.22], "600 K": [0.05, 0.05, 0.08, 0.2], "900 K": [0.02, 0.02, 0.04, 0.16]}, "conductivity_mass_in_electron_masses": {"300 K": [0.22, 0.23, 0.29, 0.59], "600 K": [0.43, 0.44, 0.47, 0.74], "900 K": [0.68, 0.69, 0.71, 0.92]}, "seebeck_mass_in_electron_masses": {"300 K": [0.81, 0.85, 1.2, 2.0], "600 K": [1.4, 1.4, 1.5, 1.9], "900 K": [1.7, 1.7, 1.7, 1.9]}, "highest_power_factor_over_relaxation_time_1e10_W_per_m_K2_s": {"300 K": 17, "600 K": 27, "900 K": 24}, "doping_at_that_power_factor_per_cm3": {"300 K": 6e+20, "600 K": 1e+21, "900 K": 1e+21}, "seebeck_coefficient_at_that_power_factor_microvolt_per_K": {"300 K": 66, "600 K": 81, "900 K": 78}, "overlap_of_these_bands_eV": 0.23}, "structure": {"cell": {"a": 6.517, "b": 3.799, "c": 7.407}, "sites": [["Zr", "4c", 0.0267, 0.25, 0.1807], ["Rh", "4c", 0.1436, 0.25, 0.5626], ["P", "4c", 0.2605, 0.25, 0.878]], "relaxed_in": "r²SCAN", "starting_structure": "a calculated one from the Materials Project"}, "ground_state": {"method": "r²SCAN", "program": "dft", "energy_above_hull_meV_per_atom": 0, "magnetic_order": "none"}, "notes_on_the_results": {"notes": ["The bands are r²SCAN's, corrected by a fit to HSE06's own levels at 54 k-points. Near the edges the fit misses a point that is left out of it by about 10 meV, on average.", "The bands have an overlap of 0.23 eV, against an overlap of 0.17 eV in r²SCAN with spin–orbit coupling. A narrow gap or an overlap can change much with the method, and these results with it.", "Within 0.3 eV of their top, the valence bands have maxima at a point near k = (0.35, 0, 0.02) (2 valleys), at a point near k = (0.02, 0, 0.33) (2 valleys, 0.03 eV lower) and at a point near k = (0.35, 0.15, 0.31) (8 valleys, 0.11 eV lower). Here k is in the reciprocal axes of the conventional cell. Valleys with a barrier of under 15 meV between them count as one.", "If the real crystal has a gap, even HSE06 may leave it too narrow or closed, since the structure was relaxed without one, which can move the bonds that set it.", "The undoped crystal's own electrons and holes change the coefficient by 10 μV/K or more up to 10²⁰ per cm³ at 300 K, up to 10²¹ at 600 K and up to 10²¹ at 900 K, and the second set's often at heavier doping and lower temperature too. Those values, of which some even have their sign reversed, hang on the overlap, and on giving electrons and holes the same relaxation time.", "The undoped values hang on the overlap, and the coefficient above all on the assumption that electrons and holes have the same relaxation time. At 300 K the two sets disagree even in its sign, so the bands alone don't settle it.", "The highest power factor is sought among the dopings of 10¹⁷ to 10²¹ per cm³ that give the coefficient the carriers' own sign, and leave the Fermi level within 0.5 eV of the overlap. At 600 and 900 K it is still rising at one of those limits. At 300, 600 and 900 K its coefficient is under 100 μV/K in size, so the carriers' own conduction of heat would leave a poor thermoelectric.", "The remaining notes are on the crystal's structure and ground state.", "The ground state's bands, in r²SCAN, touch or overlap only slightly, and that functional can close a real gap."]}, "run_times": {"this_property": ["r²SCAN+SOC single point with band energies, 13 runs (12 atoms, 320 k-points): from 20 s (bands at 12 k-points) to 67 s (bands at 52 k-points) on 16 vCPUs, summing to 7.7 min.", "Gaussian-process model of a hybrid's correction to the bands, 4 runs: 3 to 4 s each on 4 vCPUs (Intel Xeon), summing to 15 s.", "HSE06+SOC single point with band energies, 6 runs (12 atoms, 45 k-points, light settings): from 4.5 min (bands at 6 k-points) to 8.2 min (bands at 9 k-points) on 16 vCPUs (AMD EPYC), summing to 35 min.", "BoltzTraP2, band interpolation and Boltzmann transport (12 atoms, 10 bands, 690 irreducible k-points): 21 s on 4 vCPUs (Intel Xeon).", "BoltzTraP2, band interpolation and search for valleys (12 atoms, 10 bands, 690 irreducible k-points): 17 s on 4 vCPUs (Intel Xeon).", "Together these used 12 vCPU-hours."]}}